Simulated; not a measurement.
{"formula": "NH4ZrF5·H2O", "space_group": "P2_1/c", "property": "effective masses", "method": {"name": "r²SCAN+rVV10 without spin–orbit coupling or phonons, as the bare bands' conductivity masses, averaged over each edge's carriers at 300 K", "program": "The DFT code and BoltzTraP2 26.3.1"}, "notes": ["A carrier's mass is the harmonic mean over directions.", "The distance to the next band is the least at one k-point, among the states within 0.1 eV of the edge.", "A density-of-states mass gives the effective density of states at 300 K, and can lie under the conductivity mass where a band isn't parabolic.", "Values are capped at 50 mₑ. A heavier mass is only rough, and the interpolation's noise can make it far too light.", "Coordinates of k are in the reciprocal axes of the conventional cell.", "The remaining notes are on the crystal's structure and ground state.", "The gap in r²SCAN+rVV10 is typically 20 to 30% too narrow, by our tests."], "caution": "Some of these results are doubtful; see the notes after them.", "structure": {"cell": {"a": 6.703, "b": 7.45, "c": 11.175, "beta": 112.54}, "sites": [["N", "4e", 0.0875, 0.0681, 0.3588], ["H", "4e", 0.0441, 0.5924, 0.1177], ["H", "4e", 0.1362, 0.5644, 0.8725], ["H", "4e", 0.0402, 0.1005, 0.2627], ["H", "4e", 0.2095, 0.1516, 0.413], ["H", "4e", 0.4757, 0.5475, 0.1954], ["H", "4e", 0.5064, 0.6605, 0.8069], ["Zr", "4e", 0.2783, 0.5555, 0.5456], ["O", "4e", 0.4264, 0.553, 0.7637], ["F", "4e", 0.006, 0.5764, 0.5957], ["F", "4e", 0.1899, 0.7049, 0.3818], ["F", "4e", 0.2888, 0.6806, 0.1081], ["F", "4e", 0.2996, 0.2036, 0.1067], ["F", "4e", 0.3955, 0.1042, 0.9164]], "relaxed_in": "r²SCAN+rVV10", "starting_structure": "a measured one from the Crystallography Open Database"}, "values": {"electron_mass_mₑ": 35, "electron_masses_by_direction_mₑ": {"along a": 12, "along b": "over 50", "normal to the ab plane": "over 50"}, "electron_density_of_states_mass_mₑ": 27, "effective_density_of_conduction_states_at_300_K_per_cm3": 3.5e+21, "conduction_bottom_at": "zone-boundary point k = (0, 0.5, 0)", "distance_to_the_next_conduction_band_eV": 0.0, "hole_mass_mₑ": 33, "hole_masses_by_direction_mₑ": {"at 22° from [101]": 22, "along b": 38, "at 8° from [10−1]": "over 50"}, "hole_density_of_states_mass_mₑ": 24, "effective_density_of_valence_states_at_300_K_per_cm3": 3e+21, "valence_top_at": "Γ", "distance_to_the_next_valence_band_eV": 0.0}, "ground_state": {"method": "r²SCAN+rVV10", "program": "dft", "energy_above_hull_meV_per_atom": 0, "magnetic_order": "none"}, "notes_on_the_results": {"notes": ["The conduction band comes within 0.02 eV of its bottom at Γ too.", "Electrons, whose edge lies at the zone-boundary point k = (0, 0.5, 0): 12.1 mₑ along a, 310 along b and 980 normal to the ab plane, with a harmonic mean of 34.6. Their band comes within 0.02 eV of that edge at Γ, where the gap counts as direct. Their density-of-states mass, with all bands and valleys, is 26.7 mₑ. Two bands meet at the edge.", "Holes, whose edge lies at Γ: 21.5 mₑ at 22° from [101], 38.2 along b and 53 at 8° from [10−1], with a harmonic mean of 32.8. Their density-of-states mass, with all bands and valleys, is 24.4 mₑ. At the edge's own wavevector, the next band lies 0.12 eV lower. Among the states within 0.1 eV of the edge, that vertical distance falls to zero."], "on_the_method": {"known_error": "We have no test on bands as narrow as its electrons' and holes', whose masses depend strongly on the functional, and whose real carriers often hop as small polarons."}}, "run_times": {"this_property": ["r²SCAN+rVV10 single point with band energies, 6 runs (56 atoms, 24 k-points): from 12 s (bands at 25 k-points) to 72 s (bands at 320 k-points) on 16 vCPUs (AMD EPYC), summing to 3.5 min.", "BoltzTraP2, band interpolation and Boltzmann transport (56 atoms, 12 bands, 212 irreducible k-points): 4 s on 4 vCPUs (Intel Xeon).", "Together these used 56 vCPU-minutes."]}}